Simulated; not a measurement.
{"formula": "Ni5Zn4Al", "space_group": "P4/mmm", "property": "relaxed structure and formation energy", "method": {"name": "r²SCAN", "program": "dft", "known_error": "On alloys and other crystals with few anions or none in our tests, it missed measured formation enthalpies by 0.05 eV per atom and volumes by 1.5% on average. Its competing phases and elements may have used any of our builds. Put on one zero, their energies agreed within 0.13 meV per atom in nine of ten, but about one magnetic run in fifty ended in another state."}, "notes": ["A learned potential took the relaxation's first steps, and DFT finished it. No distortion of lower symmetry was looked for, except any that an order of spins or orbitals brings, so the crystal may be unstable against one.", "The hull is built from a list of measured and predicted phases of these elements, in the same method. Most of those were relaxed by a learned potential and then loosely by DFT, which in a few left the potential's cell as it was.", "In our tests the cohesive energies of 22 transition metals missed by 0.4 eV per atom on average, and a compound carries its elements' errors in proportion.", "The states at the Fermi level are averaged over about 0.1 eV.", "A label such as Ni1 counts that element's sites, in the structure's order.", "The formation energy is relative to ferromagnetic fcc Ni, hcp Zn and fcc Al.", "Our list of phases has no other structure of this formula, so none was compared."], "values": {"formation_energy_eV_per_atom": -0.336, "energy_above_hull_meV_per_atom": 3, "cohesive_energy_eV_per_atom": 3.61, "band_gap_eV": 0.0, "states_at_fermi_level_per_eV_per_atom": 0.37, "unenhanced_sommerfeld_coefficient_mJ_per_K2_per_mol_of_atoms": 0.88, "density_g_per_cm3": 8.32, "volume_Å3_per_atom": 11.61, "magnetic_order": "none", "dimensions_of_bonding": 3, "is_polar": false, "nearest_neighbours_Å": {"Ni–Al": 2.46, "Ni–Zn": 2.48}, "neighbours": {"Ni1": "8 Zn at 2.48 Å and 4 Ni at 2.72 Å [cuboctahedron]", "Ni2": "8 Zn (4 at 2.48 and 4 at 2.49 Å) and 4 Ni at 2.72 Å [cuboctahedron]", "Ni3": "4 Al at 2.46 Å, 4 Zn at 2.51 Å and 4 Ni at 2.72 Å", "Zn1": "8 Ni (4 at 2.48 and 4 at 2.49 Å) and 4 Zn at 2.72 Å [cuboctahedron]", "Zn2": "8 Ni (4 at 2.48 and 4 at 2.51 Å) and 4 Zn at 2.72 Å [cuboctahedron]", "Al": "8 Ni at 2.46 Å and 4 Al at 2.72 Å [distorted cuboctahedron]"}, "shortest_distances_of_other_pairs_Å": {"Zn–Al": 3.15}, "lowest_mixture_of_other_formulas": [{"formula": "Ni6Zn5Al", "space_group": "P2/m", "share_of_atoms": 0.9, "formation_energy_eV_per_atom": -0.325, "structure_is_from": "Alexandria"}, {"formula": "Ni2ZnAl", "space_group": "P4/mmm", "share_of_atoms": 0.1, "formation_energy_eV_per_atom": -0.467, "structure_is_from": "Alexandria"}], "energy_above_that_mixture_meV_per_atom": 3}, "structure": {"cell": {"a": 2.716, "c": 15.744}, "sites": [["Ni", "1a", 0, 0, 0], ["Ni", "2g", 0, 0, 0.2002], ["Ni", "2g", 0, 0, 0.4028], ["Zn", "2h", 0.5, 0.5, 0.0999], ["Zn", "2h", 0.5, 0.5, 0.2999], ["Al", "1d", 0.5, 0.5, 0.5]], "relaxed_in": "r²SCAN", "before_relaxation": {"source": "a calculated one from the Alexandria database", "space_group": "P4/mmm", "cell": {"a": 2.721, "c": 16.356}, "sites": [["Ni", "1a", 0, 0, 0], ["Ni", "2g", 0, 0, 0.2012], ["Ni", "2g", 0, 0, 0.4045], ["Zn", "2h", 0.5, 0.5, 0.1003], ["Zn", "2h", 0.5, 0.5, 0.301], ["Al", "1d", 0.5, 0.5, 0.5]]}}, "notes_on_the_results": {"notes": ["The relaxed crystal is itself among the listed phases, one from Alexandria.", "No lower state came from starting with parallel or opposed spins."]}, "run_times": {"relaxation_and_ground_state": ["The learned potential PET-OMat, first guess at the structure, which DFT may not use (10 atoms): 11 s on 4 vCPUs (AMD EPYC).", "r²SCAN single point, 9 runs (10 atoms): from 8 s (72 k-points, spin-polarised) to 24 s (324 k-points, spin-polarised, light settings) on 4 vCPUs (AMD EPYC), summing to 2.1 min.", "r²SCAN single point, 4 runs (20 atoms, spin-polarised, light settings): from 14 s (196 k-points) to 19 s (200 k-points) on 16 vCPUs (AMD EPYC), summing to 64 s.", "r²SCAN relaxation (10 atoms, 392 k-points, 6 steps): 9 s on 16 vCPUs (AMD EPYC).", "r²SCAN single point with band energies (10 atoms, 392 k-points, bands at 198 k-points): 9 s on 16 vCPUs (AMD EPYC).", "Together these used 31 vCPU-minutes."]}}